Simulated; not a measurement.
{"formula": "MgPtGe", "space_group": "Pnma", "property": "band gap", "method": {"name": "HSE06, without phonons or spin–orbit coupling", "program": "dft", "known_error": "In our tests HSE06 closed several narrow gaps, of up to 0.3 eV, and an optical one of 0.75 eV. A zero can also be false where the real crystal has a lower symmetry."}, "values": {"band_gap_eV": 0.0, "band_gap_with_spin_orbit_eV": null}, "structure": {"cell": {"a": 6.463, "b": 4.034, "c": 7.826}, "sites": [["Mg", "4c", 0.0306, 0.25, 0.1691], ["Pt", "4c", 0.2809, 0.25, 0.8639], ["Ge", "4c", 0.1662, 0.25, 0.5577]], "relaxed_in": "r²SCAN", "starting_structure": "a calculated one from the Alexandria database"}, "ground_state": {"method": "r²SCAN", "program": "dft", "energy_above_hull_meV_per_atom": 0, "band_gap_eV": 0.0, "band_gap_with_spin_orbit_eV": 0.0, "magnetic_order": "none"}, "notes_on_the_results": {"notes": ["HSE06 with spin–orbit coupling wasn't run, since so plain a metal would have no gap with it either."]}, "run_times": {"this_property": ["HSE06 single point with band energies (12 atoms, 108 k-points, bands at 6 k-points): 47 s on 16 vCPUs (Intel Xeon)."]}}